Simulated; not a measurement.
{"formula": "TlNi2SbO6", "space_group": "R3", "property": "effective masses", "method": {"name": "r²SCAN+U without spin–orbit coupling or phonons, as the bare bands' conductivity masses, averaged over each edge's carriers at 300 K", "program": "The DFT code and BoltzTraP2 26.3.1"}, "notes": ["A carrier's mass is the harmonic mean over directions.", "The distance to the next band is the least at one k-point, among the states within 0.1 eV of the edge.", "A density-of-states mass is that of one band with both spins which would hold as many carriers.", "The moments are held in their order, which a real crystal may have lost at 300 K. Another order, even of nearly the same energy, can halve or double a heavy mass.", "These masses can depend strongly on the U, and with the same U two codes differed by a quarter in one of our tests. Real carriers in such a crystal may hop as small polarons, which are left out.", "Coordinates of k are in the reciprocal axes of the conventional cell.", "The remaining notes are on the crystal's structure and ground state.", "In our tests on oxides of divalent Mn or Ni, the gap in r²SCAN with a U was mostly too narrow, by up to 1.8 eV.", "r²SCAN+U can choose the wrong magnetic order, or give one to a crystal that really has none."], "caution": "Some of these results are doubtful; see the notes after them.", "values": {"electron_mass_mₑ": 0.28, "electron_masses_by_direction_mₑ": {"in the ab plane": 0.28, "along c": 0.27}, "electron_density_of_states_mass_mₑ": 0.26, "effective_density_of_conduction_states_at_300_K_per_cm3": 3.3e+18, "conduction_bottom_at": "Γ", "distance_to_the_next_conduction_band_of_its_spin_eV": 3.08, "distance_to_the_conduction_bottom_of_the_other_spin_eV": 0.0, "hole_mass_mₑ": 7.2, "hole_masses_by_direction_mₑ": {"in the ab plane": 6.3, "along c": 10}, "hole_density_of_states_mass_mₑ": 13, "effective_density_of_valence_states_at_300_K_per_cm3": 1.2e+21, "valence_top_at": "near k = (0, 0, 1.14)", "distance_to_the_next_valence_band_of_its_spin_eV": 0.0, "distance_to_the_valence_top_of_the_other_spin_eV": 0.1}, "structure": {"cell": {"a": 5.292, "c": 14.149}, "sites": [["Tl", "3a", 0, 0, 0], ["Ni", "3a", 0, 0, 0.2122], ["Ni", "3a", 0, 0, 0.7218], ["Sb", "3a", 0, 0, 0.5172], ["O", "9b", 0.0067, 0.323, 0.1222], ["O", "9b", 0.0665, 0.7008, 0.2812]], "relaxed_in": "r²SCAN+U (U = 2.4 eV on Ni)", "starting_structure": "a calculated one from the Alexandria database"}, "ground_state": {"method": "r²SCAN+U", "program": "dft", "energy_above_hull_meV_per_atom": 10, "magnetic_order": "ferrimagnetic"}, "notes_on_the_results": {"notes": ["The gap of these bands, 1.06 eV, is well under HSE06's, 1.93, but HSE06 can overstate the gaps of such compounds, so either may be the nearer.", "The remaining notes are on the crystal's structure and ground state.", "Its opposed Ni moments are equal, as in an antiferromagnet, and it counts as ferrimagnetic only because no symmetry relates their sites."], "on_the_method": {"known_error": "We have no test on magnets or on bands as narrow as its holes', whose masses depend strongly on the functional and the U, and whose real carriers often hop as small polarons."}}, "run_times": {"this_property": ["r²SCAN+U single point with band energies, 5 runs (10 atoms, 7×7×7 k-mesh, spin-polarised): from 7 s (bands at 78 k-points) to 29 s (bands at 301 k-points) on 16 vCPUs, summing to 73 s.", "r²SCAN+U single point with band energies (10 atoms, 7×7×7 k-mesh, bands at 1 k-point, spin-polarised): 35 s on 4 vCPUs (Intel Xeon).", "BoltzTraP2, band interpolation and Boltzmann transport (10 atoms, 6 bands, 553 irreducible k-points): 11 s on 4 vCPUs (Intel Xeon).", "Together these used 23 vCPU-minutes."]}}